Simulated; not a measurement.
{"formula": "CaBi6V4O20", "space_group": "P-1", "property": "point defect", "of": {"defect": "Sn on Bi's site", "site": ["Bi", "2i", 0.1975, 0.7113, 0.6714]}, "method": {"name": "r²SCAN supercell at one k-point, searched from several starting structures in PBEsol, relaxed in VASP, given its energies by single points in our DFT code, corrected for its size, and set against HSE06's band edges", "program": "VASP 6.6.1 for the supercells' structures, with our DFT code for their energies, our DFT code for the band edges and the permittivity, and pydefect 0.10.1 for the correction", "known_error": "Twenty donors' levels were 0.15 eV from measured ones on average, but the seven deeper than 0.1 eV were 0.4 off and the worst 1.4; formation energies were 0.5 eV off for Schottky and Frenkel pairs, nearly all in halides, and a like calculation of neutral oxygen vacancies was 0.8 eV off. All those tests but the oxygen vacancies' had VASP's energies for the supercells, and not our DFT code's. The cells weren't relaxed again in our DFT code, which would usually change the energies only slightly. A capture's relaxation and emission peak are more sensitive to that."}, "notes": ["Only the nearest neighbours are listed, so longer bonds may be left out. In such a compound of Bi and V, HSE06's gap may be too wide as well as too narrow, and the levels' depths err with it. The edges' error also passes into the formation energies of charged states, and of those with a shallow or localised carrier.", "The remaining notes are on the crystal's structure and ground state.", "With spin–orbit coupling a gap in r²SCAN is usually too narrow, so it needn't be nearer the real one than the gap without."], "caution": "The crystal's structure or ground state is in some doubt; see the notes after the results.", "structure": {"cell": {"a": 7.069, "b": 7.882, "c": 9.441, "alpha": 106.35, "beta": 94.35, "gamma": 112.91}, "sites": [["Ca", "1a", 0, 0, 0], ["Bi", "2i", 0.1975, 0.7113, 0.6714], ["Bi", "2i", 0.3491, 0.1334, 0.5214], ["Bi", "2i", 0.4205, 0.7896, 0.0699], ["V", "2i", 0.0553, 0.2704, 0.7635], ["V", "2i", 0.3363, 0.3845, 0.2543], ["O", "2i", 0.0611, 0.8052, 0.4214], ["O", "2i", 0.0961, 0.2243, 0.2652], ["O", "2i", 0.1181, 0.8355, 0.1341], ["O", "2i", 0.1653, 0.5232, 0.8351], ["O", "2i", 0.2462, 0.1882, 0.7595], ["O", "2i", 0.3366, 0.9094, 0.8939], ["O", "2i", 0.3449, 0.2925, 0.0697], ["O", "2i", 0.3565, 0.6188, 0.3082], ["O", "2i", 0.4488, 0.9651, 0.6286], ["O", "2i", 0.4675, 0.6226, 0.6332]], "relaxed_in": "r²SCAN", "starting_structure": "a calculated one from the Materials Cloud three-dimensional crystals database, as copied in the data set Massive Atomic Diversity"}, "values": {"host_band_gap_eV": 3.98, "stable_charges": [1, -1], "transition_levels": [{"charges": "+1/-1", "above_valence_band_eV": 2.22, "below_conduction_band_eV": 1.76}], "formation_energy_with_fermi_level_at_valence_band_top_eV": {"+1": -1.05, "0": 1.38, "-1": 3.39}, "formation_energy_with_fermi_level_in_mid_gap_eV": 0.95, "growth_for_these_energies": {"favours_the_defect": "most", "chemical_potentials_from_elements_at_0_K_eV": {"Sn": -0.96, "Bi": 0.0}, "in_equilibrium_with": ["elemental Bi", "solid BiVO₄ from the Materials Project", "solid CaBiVO₅ from the Materials Project", "solid SnO₂ from the Materials Project"]}, "capture_of_a_carrier": {"charge_before": -1, "captures": "hole", "zero_phonon_line_eV": 2.01, "relaxation_energy_eV": 0.99, "mean_phonon_energy_meV": 48, "huang_rhys_factor": 20.6, "classical_barrier_to_nonradiative_capture_eV": 0.27, "emission_peak_if_radiative_eV": 1.02, "emission_width_at_300_K_eV": 0.6}}, "ground_state": {"method": "r²SCAN", "program": "our DFT code", "energy_above_hull_meV_per_atom": 0, "magnetic_order": "none"}, "notes_on_the_results": {"notes": ["Charges from +1 to −1 were calculated, in a supercell of 93 atoms whose images lie 10.5 Å apart. There, at one mean-value k-point, away from Γ, VASP relaxed eleven defect structures with PBEsol, and then, with r²SCAN, the best at each charge that the defect held. A relaxation stops, often at its first step in the second functional, once it is predicted to gain under 4 meV more in the first or 8 meV in the second, and that gain is counted. One that runs out of steps may have up to 50 meV left. The size correction (after Kumagai and Oba) uses a static permittivity of 23 to 79 by axis. Of three sites it is on the one that is lowest at a charge of −1, by 0.23 and 0.43 eV in PBEsol. Its other charges were started only there, and on another site its levels may differ.", "Aligned by the mean electrostatic potential, HSE06's valence-band top lies 0.47 eV below r²SCAN's, and its conduction-band bottom 0.43 eV above r²SCAN's, whose gap is 3.08 eV with the supercell's settings. These values leave out spin–orbit coupling, which narrows the ground state's gap by 0.16 eV. Unless it is said below, a deep level stays put while those edges move, so its depth changes by that edge's shift.", "The formation energies and levels are from single points in our DFT code with r²SCAN, at the same k-point, on the structures that VASP relaxed: the perfect cell's and the defect's at charges of +1, 0 and −1. The elements' energies are our DFT code's too, as the chemical potentials are. The structures, the spins, the orbitals that decide which states count and the relaxation that follows a capture are VASP's. So are r²SCAN's own gap and band edges above, and the energy by which the perfect crystal traps a carrier, which therefore compares only roughly with the energies here.", "The level (+1/−1) takes more than one electron at once (negative U), and there the charge 0 lies 0.21 eV higher.", "At a charge of −1, it has 5 O at 2.12 to 2.44 Å, where Bi had 5 O at 2.11 to 2.40 Å. At a charge of +1, it has 5 O at 1.98 to 2.07 Å, where Bi had 5 O at 2.11 to 2.40 Å, and lies 0.4 Å off the site.", "At a charge of −1 the defect can capture a hole from the valence-band top, which frees 2.01 eV. The atoms then move, by 5.1 amu^½ Å in mass-weighted distance, and give 0.99 eV to phonons, so the emission peaks at 1.02 eV. Of that relaxation, 0.28 eV is the correction for the cell's size, mostly for the ions' polarisation beyond it. The motion and its forces are only those within the cell. By the forces that set off that motion, the phonons' mean energy is 48 meV, and so the Huang–Rhys factor is 21. That makes the band 0.51 eV wide at half its height in the cold, and 0.60 eV at 300 K. The two states' parabolas cross 0.27 eV up, which is the classical barrier to capture without light. Any error in HSE06's gap passes into these energies. This capture is at the level (0/−1), 2.01 eV above the valence-band top and 1.97 eV below the conduction-band bottom. That isn't among the levels above, since the state at a charge of 0 misses being stable by 0.21 eV where it comes nearest. In that state, with one unpaired electron and 42% of the atoms' spin on one Sn, it has 5 O at 2.03 to 2.24 Å, where Bi had 5 O at 2.11 to 2.40 Å. Stiff modes rule the phonons' mean energy, so the Huang–Rhys factor is a lower bound. The hole is taken from its band's edge, though by this method it first traps itself in this crystal, by 0.31 eV, which would lower the zero-phonon line by as much. In our tests in GaN, this method's emission peaks were 0.15 to 0.9 eV too low.", "O₂ is taken as no richer than at 1000 K and 1 bar, and all else is at 0 K. With the Fermi level less than 1.05 eV above the valence-band top, or less than 0.59 eV below the conduction-band bottom, its energy is below zero, so it would form until it had pushed the Fermi level back.", "The remaining notes are on the crystal's structure and ground state.", "The ground state's band edges weren't searched for again with spin–orbit coupling, so its gap with that may be too wide.", "Without spin–orbit coupling, a wide gap in r²SCAN of an oxide of Bi is typically within about 10% of the measured edge of absorption."]}, "run_times": {"this_property": ["Our DFT code, r²SCAN single point (31 atoms, 24 k-points): 11 s on 16 vCPUs (AMD EPYC).", "Our DFT code, HSE06 single point with band energies (31 atoms, 18 k-points, bands at 4 k-points): 3.7 min on 16 vCPUs (AMD EPYC).", "Our DFT code, r²SCAN single point with band energies (31 atoms, 48 k-points, bands at 4 k-points): 14 s on 16 vCPUs (AMD EPYC).", "Our DFT code, r²SCAN DFPT Γ-point phonons, permittivity and Born charges with their ground state (31 atoms, 24 k-points, further k-points of its own for the field's response): 2.0 min on 16 vCPUs (AMD EPYC).", "Our DFT code, r²SCAN DFPT Γ-point phonons with their ground state (31 atoms, 100 k-points): 6.3 min on 16 vCPUs (AMD EPYC).", "pydefect, finite-size charge corrections, 11 runs: 2 to 3 s each on 4 vCPUs, summing to 26 s.", "Our DFT code, r²SCAN single point, 4 runs (93 atoms, 1 k-point): from 98 s (charged cell) to 4.1 min (spin-polarised) on 4 vCPUs (Intel Xeon), summing to 10 min.", "Its runs, timed or not, include those on the perfect crystal, and any on an element, but not those behind its hull of competing phases."]}}